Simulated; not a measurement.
{"formula": "NaZnSbSe3", "space_group": "P2_1/m", "property": "orbital make-up of the electronic states", "method": {"name": "r²SCAN+rVV10, with Löwdin's projections of the states", "program": "our DFT code", "known_error": "In our tests on 61 crystals, our DFT code and VASP agreed within 0.05 eV on a centre and 1 point on a share nine times in ten, but another choice of orbitals often changes a share by 10 to 60% of itself, and typically moves a centre by 0.1 eV, or by 0.3 for an early metal's d and 0.7 for a metal's p."}, "notes": ["Our DFT code projects the states on free atoms' orbitals, made orthogonal by Löwdin's method, and our own script averages over energy, so counts and shares are approximate.", "A shell's centre is the mean energy of the middle 80% of its filled states, over all its element's atoms, and its marks are the means around their 10% and 90% points. Its count includes its share of the bonds, so a formally empty shell has one too.", "In our tests against measurement (in arXiv:1505.05245 and arXiv:2007.11150), r²SCAN put the d states of Zn and Cd 1.6 to 3.2 eV too high.", "Energies are from the valence-band top, and states are counted down to −17 eV. A shell may have gaps between its marks, so its centre is a mean and needn't be a level. Weight in a distant band can pull a mark far out, and the centre too.", "The shares of the highest filled and the lowest empty state are means over any states that are degenerate with them. Those within 0.3 eV can differ, since a flatter band nearby can outweigh that state.", "The rest of the states lies in shells that aren't named, such as most elements' outer s, or in no orbital, as between the atoms. Most metals' empty p shells aren't projected on, so their neighbours' counts and shares take in part of that weight.", "These states are calculated without spin–orbit coupling, which would split Sb 5p and Se 4p.", "The remaining notes are on the crystal's structure and ground state.", "The gap in r²SCAN+rVV10 is typically 20 to 30% too narrow, by our tests."], "structure": {"cell": {"a": 8.651, "b": 4.006, "c": 9.23, "beta": 96.8}, "sites": [["Na", "2e", 0.1613, 0.25, 0.214], ["Zn", "2e", 0.0908, 0.25, 0.5943], ["Sb", "2e", 0.6492, 0.25, 0.147], ["Se", "2e", 0.1236, 0.25, 0.8632], ["Se", "2e", 0.6034, 0.25, 0.8644], ["Se", "2e", 0.8009, 0.25, 0.5145]], "relaxed_in": "r²SCAN+rVV10", "starting_structure": "a calculated one from the Alexandria database"}, "values": {"filled_shells": {"Zn 3d": {"electrons_per_atom": 10.0, "centre_eV": -6.47, "lower_mark_eV": -6.7, "upper_mark_eV": -6.1}, "Sb 5s": {"electrons_per_atom": 1.9, "centre_eV": -8.06, "lower_mark_eV": -12.4, "upper_mark_eV": -0.9}, "Sb 5p": {"electrons_per_atom": 2.4, "centre_eV": null, "lower_mark_eV": null, "upper_mark_eV": -1.7}, "Se 4p": {"electrons_per_atom": 4.8, "centre_eV": -2.22, "lower_mark_eV": -5.0, "upper_mark_eV": -0.6}}, "shares_within_0.3_eV_of_the_valence_band_top_percent": {"Se 4p": 78, "Sb 5s": 12, "Sb 5p": 5, "Zn 3d": 1, "the rest": 3}, "shares_within_0.3_eV_of_the_conduction_band_bottom_percent": {"Sb 5p": 53, "Se 4p": 22, "Sb 5s": 2, "the rest": 22}, "shares_of_the_highest_filled_state_percent": {"Se 4p": 81, "Sb 5s": 14, "Sb 5p": 3, "Zn 3d": 1, "the rest": 2}, "shares_of_the_lowest_empty_state_percent": {"Sb 5p": 52, "Se 4p": 20, "Sb 5s": 3, "the rest": 25}}, "ground_state": {"method": "r²SCAN+rVV10", "program": "our DFT code", "energy_above_hull_meV_per_atom": 76, "magnetic_order": "none"}, "notes_on_the_results": {"notes": ["Part of Sb 5p lies far down, among the s bands, which pull its lower mark down to −10.8 eV, and can pull its centre too, which comes out at −3.96 eV, so neither is given as a value."]}, "run_times": {"this_property": ["Our DFT code, r²SCAN+rVV10 single point with density of states (12 atoms, 54 k-points, 588-point k-mesh for the density of states): 63 s on 16 vCPUs (Intel Xeon)."]}}